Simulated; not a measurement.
{"formula": "Ba6Te3SeS2", "space_group": "C2/m", "property": "point defect", "of": {"defect": "F on S's site"}, "method": {"name": "r²SCAN+rVV10 supercell at one k-point, searched from several starting structures in PBEsol, corrected for its size, and set against HSE06's band edges", "program": "VASP 6.6.1, with our DFT code for the band edges and the permittivity, and pydefect 0.10.1 for the correction"}, "notes": ["Charges from +1 to −1 were calculated, in a supercell of 48 atoms whose images lie 12.6 Å apart. There, at one mean-value k-point, away from Γ, VASP relaxed ten defect structures with PBEsol, and then, with r²SCAN+rVV10, the best at each charge that the defect held. A relaxation stops, often at its first step in the second functional, once it is predicted to gain under 4 meV more in the first or 8 meV in the second, and that gain is counted. One that runs out of steps may have up to 50 meV left. The size correction (after Kumagai and Oba) uses a static permittivity of 12.1 to 12.3 by axis.", "Only the nearest neighbours are listed, so longer bonds may be left out.", "The remaining notes are on the crystal's structure and ground state.", "The gap in r²SCAN+rVV10 is typically 20 to 30% too narrow, by our tests.", "With spin–orbit coupling a gap in r²SCAN+rVV10 is usually too narrow, so it needn't be nearer the real one than the gap without."], "caution": "Some of these results are doubtful; see the notes after them.", "values": {"host_band_gap_eV": 2.35, "stable_charges": [1, 0], "transition_levels": [{"charges": "+1/0", "above_valence_band_eV": 2.31, "below_conduction_band_eV": 0.04, "kind": "shallow donor"}], "formation_energy_with_fermi_level_at_valence_band_top_eV": {"+1": -1.38, "0": 0.93}, "formation_energy_with_fermi_level_in_mid_gap_eV": -0.21, "growth_for_these_energies": {"favours_the_defect": "most", "chemical_potentials_from_elements_at_0_K_eV": {"F": -6.38, "S": -4.9}, "in_equilibrium_with": ["the phases into which the crystal would decompose, in its place", "elemental Ba", "solid BaS from the Materials Project", "solid BaTe from the Materials Project", "solid Ba₂TeF₂ from Alexandria"]}}, "structure": {"cell": {"a": 8.233, "b": 14.259, "c": 8.277, "beta": 109.37}, "sites": [["Ba", "4i", 0.2376, 0, 0.729], ["Ba", "8j", 0.246, 0.3306, 0.73], ["Te", "2a", 0, 0, 0], ["Te", "4g", 0, 0.3351, 0], ["Se", "2d", 0, 0.5, 0.5], ["S", "4h", 0, 0.167, 0.5]], "relaxed_in": "r²SCAN+rVV10", "starting_structure": "a calculated one from the Alexandria database"}, "ground_state": {"method": "r²SCAN+rVV10", "program": "our DFT code", "energy_above_hull_meV_per_atom": 26, "magnetic_order": "none"}, "notes_on_the_results": {"notes": ["Aligned by the mean electrostatic potential, HSE06's valence-band top lies 0.28 eV below r²SCAN+rVV10's, and its conduction-band bottom 0.24 eV above r²SCAN+rVV10's, whose gap is 1.83 eV with the supercell's settings. These values leave out spin–orbit coupling, which narrows the ground state's gap by 0.23 eV. Unless it is said below, a deep level stays put while those edges move, so its depth changes by that edge's shift.", "The level (+1/0) is shallow: no deeper state of its electron was found by a search that began in PBEsol, and a hydrogen-like model with a calculated band mass of 0.39 free-electron masses binds it by roughly 0.036 eV.", "At a charge of +1, it has 3 Ba at 2.68 to 2.74 Å, where S had 6 Ba at 3.26 Å (of which 3 Ba are now 4.12 to 4.22 Å away), and lies 1.0 Å off the site.", "These energies put the crystal 26 meV per atom above its competing phases of other formulas, which is within the functional's error, so it is taken as level with them, which narrows the chemical potentials' range or fixes them.", "At a charge of −1 the extra electrons spread widely from each of the search's usual starting structures that settled in PBEsol, whose conduction band lies too low. So three distorted starting structures were relaxed again at a k-point where that band lies 0.33 eV higher. None gave a settled structure with those electrons localised in the gap. A DX centre isn't ruled out.", "F₂ is taken as no richer than at 1000 K and 1 bar, and all else is at 0 K. With the Fermi level less than 1.38 eV above the valence-band top its energy is below zero, so it would form until it had pushed the Fermi level back."], "on_the_method": {"known_error": "Twenty donors' levels were 0.15 eV from measured ones on average, but the seven deeper than 0.1 eV were 0.4 off and the worst 1.4; formation energies were 0.5 eV off for Schottky and Frenkel pairs, nearly all in halides, and a like calculation of neutral oxygen vacancies was 0.8 eV off."}}, "run_times": {"this_property": ["Our DFT code, r²SCAN single point, 2 runs (12 atoms): 15 s (3×3×3 k-mesh) and 36 s (100 k-points) on 4 vCPUs (AMD EPYC).", "Our DFT code, r²SCAN single point with band energies, 3 runs (12 atoms, 3×3×3 k-mesh): from 11 s (bands at 47 k-points) to 21 s (bands at 75 k-points) on 16 vCPUs (AMD EPYC), summing to 43 s.", "Our DFT code, HSE06 single point with band energies (12 atoms, 3×3×3 k-mesh, bands at 3 k-points): 3.8 min on 16 vCPUs (Intel Xeon).", "Our DFT code, r²SCAN single point with band energies (12 atoms, 36 k-points, bands at 4 k-points): 29 s on 4 vCPUs (Intel Xeon).", "Our DFT code, r²SCAN DFPT Γ-point phonons, permittivity and Born charges with their ground state (12 atoms, 32 k-points, further k-points of its own for the field's response): 98 s on 16 vCPUs (Intel Xeon).", "pydefect, finite-size charge corrections, 8 runs: 3 s each on 4 vCPUs, summing to 24 s.", "Its runs, timed or not, include those on the perfect crystal, and any on an element, but not those behind its hull of competing phases."]}}